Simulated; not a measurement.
{"material": "5 layers of WS₂, stacked as AbA CaC AcA CbC BcB", "series": ["5 layers of WS₂: the stacking changes"], "method": "Plane-wave PAW DFT in VASP, with static nuclei and a dipole correction, for a free-standing stack. It's relaxed in r²SCAN+rVV10 at 380 eV and 12×12 k-points, and again in each of rev-vdW-DF2, optB86b-vdW and LDA, on that method's own lattice. The lattice is the lone layer's. HSE06-D3(BJ) gives single points on the r²SCAN+rVV10 structures, at 350 eV and 6×6 k-points. Levels are generalised Kohn–Sham ones, on the mesh and the lines of symmetry, or for HSE06 on its mesh and at the main method's edges and valleys. Spin–orbit coupling is left out unless it's named, and starts with spin were tried in r²SCAN+rVV10. Each layer's type of structure is assumed, and it may never have been made in that form. The stacking is chosen, and keeps its threefold symmetry. It needn't be the lowest. The FFT grids are set by hand, so that compared runs share them, and VASP warns wherever one is under its accurate size.", "definitions": "A stacking's letters are its planes' sites from the bottom, with capitals for the anions and a space between layers. Two layers are parallel if the sites run the same way from the first plane of each to its second. The binding energy is against the layers alone on the same lattice, per area of one interface, and a spacing is between the facing planes of atoms. The potential's step is the electrostatic potential in the vacuum above less that below, and so is positive where the dipole points up. An electron's vacuum level is that much higher below than above. The polarisation is the dipole per area, which is ε₀ times the step. The moved electrons are those that cross the middle of a gap as the layers are put together.", "known_errors": ["Against measurements, r²SCAN+rVV10's mean absolute error, as a share of their mean, is 16% for the steps of BN's and four dichalcogenides' parallel stacks of 2 to 6 layers (chiefly Wang et al., arXiv:2108.07659, and Cao et al., arXiv:2407.20303; 14 values, mostly too low; 18% in changes between like cases, with 13 of 16 the right way; mark met); 0.3% for hexagonal layers' lattice constants, against their bulk crystals' (11 values, mostly too high; 2.2% in changes between like cases, with 53 of 53 the right way; mark met); 1.6% for the distances between layers' middles, against their bulk crystals' (13 values, mostly too high; 3.4% in changes between like cases, with 67 of 67 the right way; mark met). The marks are our own, and were set beforehand.", "r²SCAN+rVV10's steps are 10% off measured ones in bilayers and 20% in thicker stacks, for BN and dichalcogenides. It puts MoS₂'s above those of WS₂, MoSe₂ and WSe₂, where the one study of all four puts it lowest.", "The LDA has no long-range dispersion. Its binding energies in an early sample of bilayers differ from r²SCAN+rVV10's by 34% (144 cases, mostly below, and 50% at worst).", "Band edges and gaps weren't checked against measurements. These methods' gaps, HSE06's included, are usually under a free layer's quasiparticle gap."], "layers": [{"layer": "WS₂", "structure": "trigonal prismatic (H)", "r²SCAN+rVV10": {"own_lattice_constant_A": 3.173, "strain_percent": 0.0, "size_of_its_own_step_V": 0.0}}], "each_layer_against_the_one_below": ["parallel", "antiparallel", "parallel", "antiparallel"], "lattice_constant_A": {"r²SCAN+rVV10": 3.173, "rev-vdW-DF2": 3.17, "optB86b-vdW": 3.168, "LDA": 3.131}, "binding_energy_meV_per_A2": {"r²SCAN+rVV10": 22.52, "LDA": 12.38}, "spacings_from_the_bottom_A": {"r²SCAN+rVV10": [3.126, 3.126, 3.117, 3.134], "rev-vdW-DF2": [3.051, 3.056, 3.05, 3.056], "optB86b-vdW": [3.068, 3.075, 3.066, 3.075], "LDA": [2.938, 2.953, 2.941, 2.947]}, "potential's_step_mV": {"r²SCAN+rVV10": -1.0, "rev-vdW-DF2": -0.1, "optB86b-vdW": -0.2, "LDA": 0.8, "HSE06-D3(BJ)": -1.2}, "methods_agree_on_its_sign": "too small to tell", "polarisation_pC_per_m": {"r²SCAN+rVV10": -0.009, "rev-vdW-DF2": -0.001, "optB86b-vdW": -0.002, "LDA": 0.007, "HSE06-D3(BJ)": -0.011}, "rise_of_the_mean_potential_at_the_atoms_from_each_layer_to_the_next_mV": {"r²SCAN+rVV10": [60.8, 0.3, -55.5, -7.5], "rev-vdW-DF2": [68.3, 0.1, -60.8, -8.9], "rev-vdW-DF2 with spin–orbit coupling": [67.7, 0.1, -60.2, -9.0], "optB86b-vdW": [63.7, 0.1, -57.2, -7.9], "LDA": [90.1, 0.0, -78.1, -12.9], "HSE06": [54.5, 0.2, -49.7, -6.8]}, "electrons_moved_up_across_each_gap_1e12_per_cm2": {"r²SCAN+rVV10": [-1.72, 0.0, 1.7, 0.05]}, "gap_eV": {"r²SCAN+rVV10": 1.238, "rev-vdW-DF2": 1.065, "rev-vdW-DF2 with spin–orbit coupling": 0.991, "optB86b-vdW": 1.097, "LDA": 0.939, "HSE06": 1.695}, "valence_and_conduction_edges_against_the_vacuum_above_eV": {"r²SCAN+rVV10": [-5.358, -4.12], "rev-vdW-DF2": [-5.399, -4.335], "rev-vdW-DF2 with spin–orbit coupling": [-5.394, -4.403], "optB86b-vdW": [-5.368, -4.27], "LDA": [-5.33, -4.392], "HSE06": [-5.558, -3.863]}, "their_places": {"r²SCAN+rVV10": ["Γ, with 5%, 19%, 34%, 34% and 9% on the layers from the bottom", "0.53 of the way from Γ to K, with 8%, 32%, 38%, 17% and 6% on the layers from the bottom"], "rev-vdW-DF2 with spin–orbit coupling": ["Γ, with 4%, 18%, 33%, 35% and 9% on the layers from the bottom", "0.53 of the way from Γ to K, with 2%, 14%, 51%, 28% and 5% on the layers from the bottom"], "HSE06": ["Γ, with 5%, 20%, 34%, 32% and 8% on the layers from the bottom", "0.53 of the way from Γ to K, with 8%, 31%, 37%, 18% and 6% on the layers from the bottom"]}, "r²SCAN+rVV10_structure": {"cell_A": [[2.7482, -1.5867, 0.0], [2.7482, 1.5867, 0.0], [0.0, 0.0, 43.0]], "fractional_positions": {"S": "0.0000 0.0000 0.1727; 0.0000 0.0000 0.2455; 0.6667 0.6667 0.3182; 0.6667 0.6667 0.3910; 0.0000 0.0000 0.4637; 0.0000 0.0000 0.5364; 0.6667 0.6667 0.6089; 0.6667 0.6667 0.6817; 0.3333 0.3333 0.7546; 0.3333 0.3333 0.8274", "W": "0.3333 0.3333 0.2091; 0.0000 0.0000 0.3546; 0.6667 0.6667 0.5001; 0.3333 0.3333 0.6453; 0.6667 0.6667 0.7910"}}, "run_times": ["r²SCAN+rVV10 relaxation in VASP, 3 runs (3 atoms): 62 to 98 s each on 8 vCPUs (AMD EPYC).", "r²SCAN+rVV10 relaxation in VASP (15 atoms): 565 s on 16 vCPUs (AMD EPYC).", "r²SCAN+rVV10 single point and bands in VASP (15 atoms): 744 s on 32 vCPUs (Intel Xeon).", "rev-vdW-DF2 relaxation in VASP, 3 runs (3 to 15 atoms): 80 to 335 s each on 8 vCPUs (AMD EPYC, Intel Xeon).", "rev-vdW-DF2 single point and bands in VASP (15 atoms): 301 s on 16 vCPUs (AMD EPYC).", "rev-vdW-DF2 single point and bands with spin–orbit coupling in VASP (15 atoms): 870 s on 32 vCPUs (AMD EPYC).", "optB86b-vdW relaxation in VASP, 3 runs (3 to 15 atoms): 68 to 654 s each on 8 vCPUs (AMD EPYC).", "optB86b-vdW single point and bands in VASP (15 atoms): 244 s on 16 vCPUs (AMD EPYC).", "LDA relaxation in VASP, 3 runs (3 to 15 atoms): 35 to 1,190 s each on 8 vCPUs (AMD EPYC).", "LDA single point and bands in VASP (15 atoms): 168 s on 16 vCPUs (AMD EPYC).", "r²SCAN+rVV10 single points with spin in VASP (15 atoms): 1,057 s on 16 vCPUs (AMD EPYC).", "r²SCAN+rVV10 single points of the layers, together and alone, in VASP (15 atoms): 584 s on 16 vCPUs (AMD EPYC).", "HSE06-D3(BJ) single point in VASP (15 atoms): 969 s on 32 vCPUs (AMD EPYC)."]}